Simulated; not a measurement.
{"film": "amorphous In–Ga–Zn oxide (In:Ga:Zn = 10:1:1)", "defect": "two H in an oxygen vacancy", "series": "Pairs of H in oxygen vacancies in amorphous In–Ga–Zn oxide (In:Ga:Zn = 10:1:1), from site to site", "method": "Plane-wave PAW DFT in our DFT code, at the one k-point (¼, ¼, ¼) and at the film's own fixed lattice. r²SCAN found the structures, with the middle of a smooth cutoff at 330 eV in the searches and then at 540 eV. HSE06, DD-PBE0 and HISS are single points at those structures, at 510 eV. DD-PBE0 has 1/ε∞ = 0.25 of exact exchange, by the film's calculated ε∞, and HISS is a double range-separated hybrid. An even number of electrons was relaxed without spin, and then tested for a lower magnetic state in r²SCAN, but in the hybrids only at saddles with a narrow gap. \"HSE06, relaxed\" is no single point, but has each structure converged again in HSE06. At each charge DFT relaxed starting structures about the site, and for a full shell that stayed there a learned potential proposed more. The lowest form at the site was taken, which needn't be the lowest in the cell. Where hops were searched, it then settled, step by step, into any lower minimum that it reaches with its electrons kept, either over less than 0.2 eV or, if that minimum is no hop away, by a way no higher than its lowest hop. Values are for the settled form unless they say otherwise. At charge 0 only forms with both H on metals were searched, and others may lie lower. At +2, which was searched less widely, the pair is H₂, or one H on metal with a hydroxyl near it. A formation energy has the Fermi level at the conduction edge, counts O from ½O₂ and H from ½H₂ at rest, and has Kumagai and Oba's correction for a charge's images. A level (q/q′) is the Fermi level at which those charges tie. Levels are counted from the same method's conduction edge in the perfect cell, with its atoms at rest, so a negative one is in the gap and a positive one in the band. That edge is at Γ, from a 2×2×2 mesh. Electrons that spread over more than a quarter of the atoms are the band's, and give no value. Atoms' shares and charges, lengths and harmonic wavenumbers are r²SCAN's. A free energy adds the ideal gas and three modes for each atom that comes or goes, and no other change in the film's vibrations or edges. To see whether the glass itself had relaxed, each full shell's form was undone, with any missing O put back in the best of up to 25 holes. A form one hop away wasn't, and may include such a gain. It's the end of one of the lowest few hops, and others may end lower. In, Ga and Zn count as bonded to O within 2.65, 2.35 and 2.5 Å, and to H within 2.45, 2.2 and 2.25. A bond to O is broken or made if it passes that by 0.15 Å on both sides. Coordinates are in Å from the O, the vacant site, the H or the middle of two H.", "film's_making": "The film is modelled by 7 cubic, periodic and stoichiometric cells of 177 atoms, with no surface and no hydrogen of their own. A learned potential cooled each from a melt, at 30 K/ps from 1,900 to 700 K, at no pressure. Most compositions were cooled more slowly, but those like this one then tend to crystallise. 1 more of this film's cells was dropped for beginning to crystallise. r²SCAN relaxed the cells to zero pressure, though a cube keeps a shear stress of about 1 GPa, and aged them: it put a vacancy (neutral, and +2) or a proton at each O, or a hydride beside each metal atom, relaxed, undid that and relaxed again, and kept any form that was over 0.04 eV lower with no O–O or metal–metal bond. A wider search can still find lower ones. A sputtered or ALD film isn't made so, and its structure may differ.", "known_errors": "At 34 sites r²SCAN's search was repeated with twice the effort and another seed. Of their 60 forms, 49 kept their energy within 0.05 eV. Seven came out lower, by up to 0.4 eV (about 30% of r²SCAN's gap), and four higher, by up to 0.75. Forms in five compositions were relaxed again in cells eight times as large, in r²SCAN at the lower cutoff and with no new search. Some bare vacancies then gave their electrons to the band, and fell by 0.4 to 1.5 eV (30% of r²SCAN's gap or more), so the small cell can hold forms that a film wouldn't. They were all three neutral ones whose filled level lay within 0.3 eV of the conduction edge, three of 13 from there to 0.7, and seven of nine at +1 within 0.6, but none of 13 deeper forms. With electrons kept at the defect, 39 levels moved by 0.05 eV (root mean square; 4% of that gap), and 81 formation energies by 0.06, but 20 others, in which more than five atoms move over 0.5 Å, by 0.18 (15%). At the same structures, 16 r²SCAN levels differed in VASP by 0.04 eV, and 40 formation energies by 0.07 (root mean squares; 3 and 5% of the gap). From each method's conduction edge, 29 levels lay on average 0.57 eV higher in r²SCAN than in the RPA with G₀W₀'s edge, and 0.40 higher in HSE06 (19 and 14% of G₀W₀'s gap). DD-PBE0's and HISS's differed from the RPA's by 2 and 5% of it (root mean squares), though their gaps are 17% wider.", "lab_check": "We found no measured thermodynamic level or formation energy of this defect in an amorphous film, so those and their trends with composition are unchecked. HSE06's gap of amorphous InGaZnO₄ is 21% under measured ones, and DD-PBE0's and HISS's are 8 to 9% over.", "cell": {"atoms": "In60 Ga6 Zn6 O105", "side_Å": 13.34, "film's_density_g/cm³": 6.57}, "site": "cell 1, site 141 (In4), an O that was chosen at random, apart from its cell's others", "that_O_in_the_perfect_film": {"its_metals_(and_how_many_O_each_has)": "In at 2.15 Å (5 O), In at 2.15 Å (5 O), In at 2.21 Å (6 O), In at 2.21 Å (6 O)", "Bader_charge_e": -1.3, "electron's_potential_energy_over_the_mean_at_O_eV": -0.6, "atoms_within_3.5_Å_xyz": "O 0.00 0.00 0.00; In -0.10 -1.76 -1.23; In 1.39 1.31 -1.00; In -1.67 0.99 1.05; In 0.95 -0.94 1.76; O 1.47 -2.33 0.06; O -0.63 0.24 2.81; O -0.26 2.22 -1.93; O -2.80 0.99 -0.81; O -0.77 2.93 0.81; O -1.75 -0.92 -2.50; O 2.73 -0.10 -1.70; O -2.86 -0.88 1.26; O 2.93 -0.38 1.38; In -3.08 -1.23 -0.84; O -1.72 -2.95 -0.63; O -0.31 -2.61 2.28"}, "cell's_gap_eV": {"r²SCAN": 1.03, "HSE06": 2.08, "DD-PBE0": 2.76, "HISS": 2.98, "HSE06, relaxed": 2.15}, "calculated_static_permittivity_in_the_correction": 14.6, "charges": [{"charge": "+2", "starting_structures": "31", "hydrogen_is": "one H on metal and a hydroxyl", "hydrogen": [{"nearest_O_Å": 2.688, "its_metals": "In at 1.99 Å (4 O), In at 2.21 Å (5 O), In at 2.36 Å (5 O)", "other_H_Å": 3.218, "Bader_charge_e": -0.51}, {"nearest_O_Å": 0.967, "next_O_Å": 2.25, "between_those_O_Å": 2.77, "nearest_O's_metals": "In at 2.24 Å (6 O), In at 2.40 Å (6 O), In at 2.44 Å (6 O)", "other_H_Å": 3.218, "Bader_charge_e": 0.53}], "from_the_chosen_site_Å": 1.75, "film's_change": {"furthest_move": "O by 0.80 Å", "move_over_0.5_Å": "1 O", "bonds_broken": "1 In–O", "bonds_made": "1 In–O"}, "atoms_within_3.5_Å_xyz": "H -0.45 -0.31 1.51; H 0.45 0.31 -1.51; In 1.20 1.04 0.96; O -0.47 1.86 -0.14; In -0.43 -1.99 0.43; O 2.10 -0.47 -0.19; O -2.04 -1.13 -0.80; O 0.76 0.46 -2.42; In -2.22 1.02 -1.13; O 0.42 -2.82 -1.18; O 1.10 -2.49 1.80; O 2.18 2.32 -0.74; O -3.09 0.78 0.91; O 2.20 -0.15 2.59; In 0.47 2.79 -1.93; In 1.09 -1.72 -2.83", "H's_wavenumbers_cm⁻¹": [3720, 1022, 928, 810, 720, 589], "formation_energy_eV": {"r²SCAN": 2.41, "HSE06": 2.51, "DD-PBE0": 3.13, "HISS": 3.61, "HSE06, relaxed": 2.58}, "of_which_the_images'_correction_in_r²SCAN_eV": 0.35, "to_add_for_a_free_energy_eV": {"for its O, against 0.2 bar of O₂": {"100 °C": -0.39}, "for its H, against 0.05 bar of H₂": {"100 °C": 0.71}, "note": "Those two gases can't be in equilibrium together. In H₂, water sets a far lower potential for O, which wasn't calculated."}}, {"charge": "+1", "starting_structures": "2, of which 1 trapped their charge elsewhere in the film and 1 gave electrons to the conduction band", "no_form": "r²SCAN found none here, and the hybrids weren't tried."}, {"charge": "0", "starting_structures": "38", "hydrogen_is": "two H on metals", "hydrogen": [{"nearest_O_Å": 2.634, "its_metals": "In at 2.00 Å (5 O), In at 2.13 Å (5 O), In at 2.16 Å (4 O)", "other_H_Å": 2.477, "Bader_charge_e": -0.53}, {"nearest_O_Å": 2.614, "its_metals": "In at 1.81 Å (5 O), In at 1.88 Å (4 O)", "other_H_Å": 2.477, "Bader_charge_e": -0.44}], "from_the_chosen_site_Å": 0.82, "film's_change": {"furthest_move": "O by 0.93 Å", "move_over_0.5_Å": "2 O", "bonds_broken": "1 In–O", "bonds_made": "2 In–O"}, "atoms_within_3.5_Å_xyz": "H -0.73 -0.01 1.00; H 0.73 0.01 -1.00; In -0.37 -1.46 -0.56; In 1.47 1.47 -0.23; O 1.18 -2.02 0.80; O -0.42 2.35 -1.10; In 0.61 -0.66 2.51; O 2.22 0.31 1.60; O -2.05 -0.67 -1.74; In -2.04 1.25 1.84; O 0.43 -2.36 -2.19; O -1.95 -2.68 0.12; In -2.17 1.49 -2.04; O -3.12 1.23 -0.04; In 3.17 -1.27 0.32; In -3.33 -0.99 -0.05; O 3.35 0.36 -0.93", "H's_wavenumbers_cm⁻¹": [1722, 1217, 926, 814, 667, 631], "formation_energy_eV": {"r²SCAN": 4.56, "HSE06": 4.43, "DD-PBE0": 4.44, "HISS": 4.73, "HSE06, relaxed": 4.43}, "a_lower_form_one_hop_away": {"hop": "from two H on metals to one H on metal and a hydroxyl", "barrier_in_r²SCAN_eV": 0.73, "formation_energy_eV": {"r²SCAN": 4.34, "HSE06": 4.08, "DD-PBE0": 4.1, "HISS": 4.54, "HSE06, relaxed": 4.07}}, "to_add_for_a_free_energy_eV": {"for its O, against 0.2 bar of O₂": {"100 °C": -0.39}, "for its H, against 0.05 bar of H₂": {"100 °C": 0.6}, "note": "Those two gases can't be in equilibrium together. In H₂, water sets a far lower potential for O, which wasn't calculated."}}], "level_(+2/0)_from_the_conduction_edge_eV": {"r²SCAN": 1.08, "HSE06": 0.96, "DD-PBE0": 0.66, "HISS": 0.56, "HSE06, relaxed": 0.92}, "that_level_with_the_lower_forms_one_hop_away_eV": {"r²SCAN": 0.97, "HSE06": 0.78, "DD-PBE0": 0.49, "HISS": 0.46, "HSE06, relaxed": 0.74}, "stable_charge_at_the_conduction_edge,_before_any_hop": {"r²SCAN": "+2", "HSE06": "+2", "DD-PBE0": "+2", "HISS": "+2", "HSE06, relaxed": "+2"}, "those_methods_agree_on_it": true, "formation_energy_of_this_site's_vacancy_with_no_H,_before_any_settling_elsewhere,_by_charge_eV": {"+2": {"r²SCAN": 3.92, "HSE06": 4.04, "DD-PBE0": 4.66, "HISS": 5.2, "HSE06, relaxed": 4.09}, "0": {"r²SCAN": 4.02, "HSE06": 3.74, "DD-PBE0": 3.76, "HISS": 4.21, "HSE06, relaxed": 3.73}}, "energy_of_filling_it_from_H₂,_for_each_H,_with_electrons_at_the_conduction_edge_eV": {"from charge 0 to 0": {"r²SCAN": 0.27, "HSE06": 0.35, "DD-PBE0": 0.34, "HISS": 0.26, "HSE06, relaxed": 0.35}, "from charge +2 to 0": {"r²SCAN": 0.32, "HSE06": 0.2, "DD-PBE0": -0.11, "HISS": -0.23, "HSE06, relaxed": 0.17}}, "note_on_the_runs": "A run of rough relaxations has up to four, with the time of all and the steps of the longest.", "run_times": ["rough r²SCAN relaxations of a search, in our DFT code, 23 runs (177 to 178 atoms): 66 to 527 s each on 8 vCPUs (AMD EPYC, Intel Xeon).", "relaxations with a learned potential, and not DFT, 2 runs (178 atoms): 8 s each on one shared H100.", "r²SCAN relaxation and single point, in our DFT code, 3 runs (177 to 178 atoms): 320 to 380 s each on 8 vCPUs (AMD EPYC).", "single points in HSE06, DD-PBE0, HISS, with the search for lower states, in our DFT code, 3 runs (177 to 178 atoms): 40 to 63 s each on one H200.", "HSE06 relaxation and single point, in our DFT code, 3 runs (177 to 178 atoms): 21 to 24 s each on one H200.", "r²SCAN force constants by finite differences, in our DFT code, 3 runs (177 to 178 atoms): 310 to 1,797 s each on 8 vCPUs (AMD EPYC).", "the molecule O₂ in each method, in our DFT code (2 atoms): 82 s on one H200.", "the molecule H₂ in each method, in our DFT code (2 atoms): 65 s on one H200.", "r²SCAN relaxation and single point, in our DFT code (177 atoms): 14 s on one H200.", "single points in r²SCAN, HSE06, DD-PBE0, HISS, with the search for lower states, in our DFT code (177 atoms): 138 s on one H200.", "single points in HSE06, with the search for lower states, in our DFT code (177 atoms): 45 s on one H200."]}